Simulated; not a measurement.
{"formula": "Ca2Ir4Ge3Si", "space_group": "P-4m2", "property": "Mössbauer parameters", "of": {"nucleus": "193Ir"}, "method": {"name": "r²SCAN", "program": "dft", "known_error": "These runs use's own PAW data, which differ from the ground state's."}, "notes": ["Spin–orbit coupling is left out, which can move the gradients at and beside Ir. In our tests it moved some heavy elements' by next to nothing, and Bi's in Bi₂Se₃ by over half."], "values": {"sites": {"Ir1": {"isomer_shift_mm_per_s": -0.44, "quadrupole_splitting_mm_per_s": 2.5, "Vzz_1e21_V_per_m2": 16.2, "asymmetry": 0, "Vzz_axis": "along c"}, "Ir2": {"isomer_shift_mm_per_s": -0.45, "quadrupole_splitting_mm_per_s": 2.5, "Vzz_1e21_V_per_m2": 16.2, "asymmetry": 0, "Vzz_axis": "along c"}, "Ir3": {"isomer_shift_mm_per_s": 1.12, "quadrupole_splitting_mm_per_s": -1.88, "Vzz_1e21_V_per_m2": -12.1, "asymmetry": 0.17, "Vzz_axis": "along c (towards a neighbouring Ge)"}}, "mean_isomer_shift_mm_per_s": 0.34}, "structure": {"cell": {"a": 4.166, "c": 10.187}, "sites": [["Ca", "2g", 0, 0.5, 0.2499], ["Ir", "1a", 0, 0, 0], ["Ir", "1b", 0.5, 0.5, 0], ["Ir", "2g", 0, 0.5, 0.6254], ["Ge", "1c", 0.5, 0.5, 0.5], ["Ge", "2g", 0, 0.5, 0.8695], ["Si", "1d", 0, 0, 0.5]], "relaxed_in": "r²SCAN", "starting_structure": "a calculated one from the Alexandria database"}, "ground_state": {"method": "r²SCAN", "program": "dft", "energy_above_hull_meV_per_atom": 61, "magnetic_order": "none"}, "notes_on_the_results": {"notes": ["The parameters are for atoms at rest. Velocities are for the γ ray of 73 keV. The splitting has the sign of eQVzz, for the ground level's tabulated quadrupole moment Q of +751 mb (Stone, IAEA, INDC(NDS)-0833, 2021). A site's number counts its element's sites in the structure's order.", "By Löwdin's projections in the DFT code, Ir1's d orbitals hold 8.13 electrons, and dxy + dx²−y² − (dxz + dyz)/2 − dz² is −0.23, with z along the axis of Vzz; Ir2's d orbitals hold 8.13 electrons, and dxy + dx²−y² − (dxz + dyz)/2 − dz² is −0.23, with z along the axis of Vzz; Ir3's d orbitals hold 8.19 electrons, and dxy + dx²−y² − (dxz + dyz)/2 − dz² is +0.02, with z along the axis of Vzz. These counts move charge from anions to cations, so they compare only between sites with like neighbours, and to about 0.03 electron. A positive imbalance makes Vzz more positive, but uneven p orbitals, which aren't counted, often outweigh it.", "The isomer shift is against Ir metal, from the density at the nucleus by a straight line that is fitted to the measured shifts of 7 sites. So few sites make the known error itself unsure, and five of them are complex ions, which we calculated in salts of our own choice."]}, "run_times": {"this_property": ["r²SCAN single point with electric field gradients (10 atoms, 2,250 k-points): 1.8 min on 4 vCPUs (Intel Xeon).", "r²SCAN single point with electric field gradients on a coarser k-mesh as a check (10 atoms, 1,024 k-points): 85 s on 4 vCPUs (Intel Xeon).", "r²SCAN single point (10 atoms, 486 k-points): 43 s on 4 vCPUs (AMD EPYC).", "Together these used 16 vCPU-minutes."]}}